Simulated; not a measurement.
{"formula": "C12H16F6N2O4V2", "space_group": "P-1", "property": "band gap and magnetic moments under pressure", "method": {"name": "r²SCAN+rVV10, from cells of slightly less and more volume with the shape and atoms relaxed, at 0 K", "program": "dft", "known_error": "In our tests of r²SCAN on nine mostly stiff crystals without moments, the gap's dE/d ln V was on average 1.0 eV from the measured one and its dE/dP 7 meV per GPa, though a soft crystal's error per GPa can be many times that, and those tests say nothing of a magnet's slopes."}, "notes": ["Its molecules, chains or layers are only weakly bound to one another, so the modulus, and any slope per GPa, is rough.", "The remaining notes are on the crystal's structure and ground state.", "Without a U, the gap in r²SCAN+rVV10 of a compound with moments on an open d shell can be several times too narrow.", "r²SCAN+rVV10 can choose the wrong magnetic order, or give one to a crystal that really has none."], "structure": {"cell": {"a": 3.851, "b": 10.266, "c": 11, "alpha": 63.05, "beta": 82.94, "gamma": 87.03}, "sites": [["N", "2i", 0.1423, 0.2559, 0.0795], ["H", "2i", 0.082, 0.4257, 0.133], ["H", "2i", 0.0728, 0.3906, 0.4686], ["H", "2i", 0.1989, 0.0814, 0.0338], ["H", "2i", 0.1747, 0.0828, 0.7523], ["H", "2i", 0.3089, 0.3213, -0.0077], ["H", "2i", 0.307, 0.7192, 0.6541], ["H", "2i", 0.4691, 0.3908, 0.4753], ["H", "2i", 0.4637, 0.8821, 0.4518], ["V", "2i", 0.3303, 0.6598, 0.2502], ["C", "2i", 0.0092, 0.3138, 0.1631], ["C", "2i", 0.0773, 0.1176, 0.107], ["C", "2i", 0.1269, 0.971, 0.7742], ["C", "2i", 0.1961, 0.7698, 0.7173], ["C", "2i", 0.2623, 0.9167, 0.6819], ["C", "2i", 0.4593, 0.0147, 0.5538], ["O", "2i", 0.2935, 0.4271, 0.4098], ["O", "2i", 0.3482, 0.8264, 0.1363], ["F", "2i", 0.175, 0.3769, 0.723], ["F", "2i", 0.2613, 0.6944, 0.4117], ["F", "2i", 0.409, 0.5737, 0.127]], "relaxed_in": "r²SCAN+rVV10", "starting_structure": "a measured one from the Crystallography Open Database"}, "values": {"gap_slope_with_pressure_meV_per_GPa": 137, "gap_slope_with_log_volume_eV": -3.79, "least_direct_gap_slope_with_log_volume_eV": -3.84, "log_moment_slope_with_log_volume": 0.08, "hydrostatic_bulk_modulus_GPa": 27.7}, "ground_state": {"method": "r²SCAN+rVV10", "program": "dft", "energy_above_hull_meV_per_atom": 151, "band_gap_eV": 0.88, "magnetic_order": "antiferromagnetic"}, "notes_on_the_results": {"notes": ["With 2% less and more volume (steps of 0.02 in ln V), and the shape and atoms relaxed, in the same magnetic order, the pressure changes by +0.60 and −0.51 GPa, which is a bulk modulus of 27.7 GPa. Each 1% of volume changes a by 0.16%, b by 0.47% and c by 0.41%, and the angles too.", "The r²SCAN+rVV10 gap changes by +75 meV when squeezed and by −77 meV when stretched, so dE/d ln V is −3.79 eV and dE/dP is 137.0 meV per GPa.", "The least direct gap changes by +76 meV when squeezed and by −78 meV when stretched, so its dE/d ln V is −3.84 eV and its dE/dP is 139.0 meV per GPa.", "The integral of the spin density's size, which is 0.06 μB per atom, changes by −0.17% when squeezed and by +0.16% when stretched, so d ln m/d ln V is 0.08."]}, "run_times": {"this_property": ["r²SCAN+rVV10 relaxation in a fixed cell, 11 runs (84 atoms, 60 k-points, spin-polarised): from 68 s (4 steps) to 3.5 min (9 steps) on 16 vCPUs (AMD EPYC), summing to 25 min.", "r²SCAN+rVV10 single point with band energies, 3 runs (84 atoms, 60 k-points, bands at 65 k-points, spin-polarised): 70 to 98 s each on 16 vCPUs (AMD EPYC), summing to 4.2 min.", "Together these used 7.8 vCPU-hours."]}}